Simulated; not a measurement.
{"formula": "BaPdTe", "space_group": "P-6m2", "property": "effective masses", "method": {"name": "r²SCAN+rVV10 without spin–orbit coupling or phonons, as the bare bands' conductivity masses, averaged over each edge's carriers at 300 K", "program": "The DFT code and BoltzTraP2 26.3.1"}, "notes": ["A carrier's mass is the harmonic mean over directions.", "The distance to the next band is the least at one k-point, among the states within 0.1 eV of the edge.", "Spin–orbit coupling on its heavy atoms can change the masses markedly.", "Spin–orbit coupling splits a degenerate valence top, and can make the holes' density-of-states mass lighter.", "The remaining notes are on the crystal's structure and ground state.", "Without spin–orbit coupling, a narrow gap in r²SCAN+rVV10 of a compound of Sb, Te, Hg or Tl can be too wide as well as too narrow."], "caution": "Some of these results are doubtful; see the notes after them.", "structure": {"cell": {"a": 4.702, "c": 13.558}, "sites": [["Ba", "1a", 0, 0, 0], ["Ba", "2g", 0, 0, 0.3336], ["Pd", "1d", "1/3", "2/3", 0.5], ["Pd", "2i", "2/3", "1/3", 0.165], ["Te", "1f", "2/3", "1/3", 0.5], ["Te", "2h", "1/3", "2/3", 0.1684]], "relaxed_in": "r²SCAN+rVV10", "starting_structure": "a calculated one from the Alexandria database"}, "values": {"electron_mass_mₑ": 0.56, "electron_masses_by_direction_mₑ": {"in the ab plane": 0.44, "along c": 1.3}, "electron_density_of_states_mass_mₑ": 0.93, "effective_density_of_conduction_states_at_300_K_per_cm3": 2.3e+19, "conduction_bottom_at": "Γ", "distance_to_the_next_conduction_band_eV": 0.19, "hole_mass_mₑ": 0.21, "hole_masses_by_direction_mₑ": {"in the ab plane": 0.15, "along c": 0.97}, "hole_density_of_states_mass_mₑ": 0.42, "effective_density_of_valence_states_at_300_K_per_cm3": 6.8e+18, "valence_top_at": "A", "distance_to_the_next_valence_band_eV": 0.0}, "ground_state": {"method": "r²SCAN+rVV10", "program": "dft", "energy_above_hull_meV_per_atom": 50, "magnetic_order": "none"}, "notes_on_the_results": {"notes": ["Two bands meet at the valence top, to within 5 meV.", "HSE06 puts the conduction bottom at L, so the electrons' masses may differ from these.", "The gap of these bands, 0.21 eV, is well under HSE06's with spin–orbit coupling, 0.51, so a light band's mass is probably too light."], "on_the_method": {"known_error": "These bands' gap is far from HSE06's, which our tests don't cover, and a light band's mass can then be off by a factor of two or more."}}, "run_times": {"this_property": ["r²SCAN+rVV10 single point with band energies (9 atoms, 147 k-points, bands at 24 k-points): 25 s on 4 vCPUs (Intel Xeon).", "r²SCAN+rVV10 single point with band energies, 5 runs (9 atoms, 147 k-points): from 17 s (bands at 74 k-points) to 38 s (bands at 320 k-points) on 16 vCPUs (Intel Xeon), summing to 2.1 min.", "BoltzTraP2, band interpolation and Boltzmann transport (9 atoms, 7 bands, 288 irreducible k-points): 11 s on 4 vCPUs (AMD EPYC).", "Together these used 36 vCPU-minutes."]}}